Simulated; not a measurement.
{"series": "Wet etching by H₃PO₄, with 3 further water molecules: Si–NHSiH₃, with NH₂ or CH₃ on the centre", "what_changes": "the number of CH₃ groups on the centre", "about": "These values are gathered from the members' own records, and the series may have further members that aren't given here. A pair of members is compared in the methods that have both. The methods disagree on it if two put it in opposite orders, each by more than any stated margin, and it's otherwise too close to tell if one is within that margin. Signs are counted likewise. A percentage is null where the mean size is within the margin. Agreement between methods doesn't show that they're right.", "quantities": [{"quantity": "the free-energy barrier at 25 °C, in kJ/mol, as the largest rise from the separate reactants, their complex or an intermediate", "methods_and_checks": ["Each cluster is a free molecule, whose name gives the bond that breaks after a dash, or as atoms 1 and 2 of its SMILES, and one step's rate isn't a film's etch rate. The functionals' values are def2-TZVPD single points by PySCF 2.15.1, in SMD water unless another continuum is named, on B3LYP-D4's structures, which a learned potential proposed, and with B3LYP-D4's vibrations. Any CCSD(T) is Psi4 1.11's DLPNO, with MP2's correction to the basis limit and ωB97M-V's solvation. The separate reactants are the cluster alone, and the etchant with its waters, each at 1 mol/L but for water, which is pure. Every method's barrier is along the path whose top is the lowest found by ωB97M-V, though it may start from a minimum beside that path, and every method's highest free energy is on that same path, which needn't be the lowest by the other methods. These calculations missed their check against measurements. ωB97M-V's barriers are 13 kJ/mol (17%) off on average for molecules in water, and order 49 of 53 clearly different pairs rightly, but its differences are about as far off as the measured ones are large. Against films' etch rates it's 27 kJ/mol (30%) off for Si, Ge and their compounds, and 44 (54%) too low for metals' oxides. It orders only 24 of 35 clear pairs of films rightly, and wrongly makes nitride faster than silica in dilute HF, and Ge slower than Si in H₂O₂."]}, {"quantity": "the path's highest free energy above the separate reactants at 25 °C, in kJ/mol", "methods_and_checks": ["Each cluster is a free molecule, whose name gives the bond that breaks after a dash, or as atoms 1 and 2 of its SMILES, and one step's rate isn't a film's etch rate. The functionals' values are def2-TZVPD single points by PySCF 2.15.1, in SMD water unless another continuum is named, on B3LYP-D4's structures, which a learned potential proposed, and with B3LYP-D4's vibrations. Any CCSD(T) is Psi4 1.11's DLPNO, with MP2's correction to the basis limit and ωB97M-V's solvation. The separate reactants are the cluster alone, and the etchant with its waters, each at 1 mol/L but for water, which is pure. Every method's barrier is along the path whose top is the lowest found by ωB97M-V, though it may start from a minimum beside that path, and every method's highest free energy is on that same path, which needn't be the lowest by the other methods. These calculations missed their check against measurements. ωB97M-V's barriers are 13 kJ/mol (17%) off on average for molecules in water, and order 49 of 53 clearly different pairs rightly, but its differences are about as far off as the measured ones are large. Against films' etch rates it's 27 kJ/mol (30%) off for Si, Ge and their compounds, and 44 (54%) too low for metals' oxides. It orders only 24 of 35 clear pairs of films rightly, and wrongly makes nitride faster than silica in dilute HF, and Ge slower than Si in H₂O₂."], "members": [{"member": "Si(NH₂)₃–NHSiH₃", "ωB97M-V": 7.8, "PBE0-D3(BJ)": 4.6, "r²SCAN-D4": 4.5, "LC-ωPBE-D3(BJ)": 4.6, "CCSD(T)": 16.0, "ωB97M-V in C-PCM": 18.1}, {"member": "Si(CH₃)(NH₂)₂–NHSiH₃", "ωB97M-V": 8.2, "PBE0-D3(BJ)": 5.3, "r²SCAN-D4": 3.6, "LC-ωPBE-D3(BJ)": 5.0, "ωB97M-V in C-PCM": 19.6}, {"member": "Si(CH₃)₂(NH₂)–NHSiH₃", "ωB97M-V": 12.4, "PBE0-D3(BJ)": 11.8, "r²SCAN-D4": 10.5, "LC-ωPBE-D3(BJ)": 9.5, "ωB97M-V in C-PCM": 20.1}, {"member": "Si(CH₃)₃–NHSiH₃", "ωB97M-V": 46.1, "PBE0-D3(BJ)": 50.0, "r²SCAN-D4": 48.9, "LC-ωPBE-D3(BJ)": 46.9, "ωB97M-V in C-PCM": 60.9}], "agreement": {"margin": 4.0, "all methods": {"on_each_member's_sign": {"agree": 3, "disagree": 0, "too_close_to_tell": 1}, "on_each_pair's_order": {"agree": 3, "disagree": 0, "too_close_to_tell": 3}}, "PBE0-D3(BJ) against ωB97M-V": {"on_each_member's_sign": {"agree": 4, "disagree": 0}, "on_each_pair's_order": {"agree": 5, "disagree": 0, "too_close_to_tell": 1}, "mean_difference": -0.7, "mean_absolute_difference_as_percent_of_the_mean_size": 14.2, "mean_absolute_difference_in_changes_between_members_as_percent_of_their_mean_size": 19.8}, "r²SCAN-D4 against ωB97M-V": {"on_each_member's_sign": {"agree": 3, "disagree": 0, "too_close_to_tell": 1}, "on_each_pair's_order": {"agree": 5, "disagree": 0, "too_close_to_tell": 1}, "mean_difference": -1.75, "mean_absolute_difference_as_percent_of_the_mean_size": 16.9, "mean_absolute_difference_in_changes_between_members_as_percent_of_their_mean_size": 19.8}, "LC-ωPBE-D3(BJ) against ωB97M-V": {"on_each_member's_sign": {"agree": 4, "disagree": 0}, "on_each_pair's_order": {"agree": 5, "disagree": 0, "too_close_to_tell": 1}, "mean_difference": -2.13, "mean_absolute_difference_as_percent_of_the_mean_size": 13.6, "mean_absolute_difference_in_changes_between_members_as_percent_of_their_mean_size": 10.3}, "ωB97M-V in C-PCM against ωB97M-V": {"on_each_member's_sign": {"agree": 4, "disagree": 0}, "on_each_pair's_order": {"agree": 3, "disagree": 0, "too_close_to_tell": 3}, "mean_difference": 11.1, "mean_absolute_difference_as_percent_of_the_mean_size": 59.3, "mean_absolute_difference_in_changes_between_members_as_percent_of_their_mean_size": 18.8}}}, {"quantity": "the free energy of the whole reaction with the neutral reagent, between separate molecules with no explicit water at 25 °C, in kJ/mol", "methods_and_checks": ["Each cluster is a free molecule, whose name gives the bond that breaks after a dash, or as atoms 1 and 2 of its SMILES, and one step's rate isn't a film's etch rate. The functionals' values are def2-TZVPD single points by PySCF 2.15.1, in SMD water unless another continuum is named, on B3LYP-D4's structures, which a learned potential proposed, and with B3LYP-D4's vibrations. Any CCSD(T) is Psi4 1.11's DLPNO, with MP2's correction to the basis limit and ωB97M-V's solvation. The separate reactants are the cluster alone, and the etchant with its waters, each at 1 mol/L but for water, which is pure.", "Against eight measured equilibria, ωB97M-V's net reactions are 28 kJ/mol (109%) too favourable for the four in which HF replaces a borate's OH, and 6 (47%) off on average for the rest."], "members": [{"member": "Si(NH₂)₃–NHSiH₃", "note": "The form of N[Si](N)(N)OP(=O)(O)O that is used has NH₃(Si) and O(P) in place of the named form's NH₂(Si) and OH(P), since none was found that is clearly lower by ωB97M-V.", "ωB97M-V": -74.6, "PBE0-D3(BJ)": -76.4, "r²SCAN-D4": -79.8, "LC-ωPBE-D3(BJ)": -78.6, "CCSD(T)": -73.0, "ωB97M-V in C-PCM": -64.8}, {"member": "Si(CH₃)(NH₂)₂–NHSiH₃", "note": "The form of C[Si](N)(N)OP(=O)(O)O that is used has NH₃(Si) and O(P) in place of the named form's NH₂(Si) and OH(P), since none was found that is clearly lower by ωB97M-V.", "ωB97M-V": -76.3, "PBE0-D3(BJ)": -77.9, "r²SCAN-D4": -81.2, "LC-ωPBE-D3(BJ)": -80.3, "CCSD(T)": -74.8, "ωB97M-V in C-PCM": -67.0}, {"member": "Si(CH₃)₂(NH₂)–NHSiH₃", "note": "The form of C[Si](C)(N)OP(=O)(O)O that is used has NH₃(Si) and O(P) in place of the named form's NH₂(Si) and OH(P), since none was found that is clearly lower by ωB97M-V.", "ωB97M-V": -75.4, "PBE0-D3(BJ)": -76.5, "r²SCAN-D4": -80.1, "LC-ωPBE-D3(BJ)": -78.1, "CCSD(T)": -74.2, "ωB97M-V in C-PCM": -65.0}, {"member": "Si(CH₃)₃–NHSiH₃", "ωB97M-V": -49.4, "PBE0-D3(BJ)": -46.3, "r²SCAN-D4": -49.7, "LC-ωPBE-D3(BJ)": -48.3, "CCSD(T)": -48.2, "ωB97M-V in C-PCM": -50.7}], "agreement": {"margin": 4.0, "all methods": {"on_each_member's_sign": {"agree": 4, "disagree": 0}, "on_each_pair's_order": {"agree": 3, "disagree": 0, "too_close_to_tell": 3}}, "PBE0-D3(BJ) against ωB97M-V": {"on_each_member's_sign": {"agree": 4, "disagree": 0}, "on_each_pair's_order": {"agree": 3, "disagree": 0, "too_close_to_tell": 3}, "mean_difference": -0.35, "mean_absolute_difference_as_percent_of_the_mean_size": 2.8, "mean_absolute_difference_in_changes_between_members_as_percent_of_their_mean_size": 18.7}, "r²SCAN-D4 against ωB97M-V": {"on_each_member's_sign": {"agree": 4, "disagree": 0}, "on_each_pair's_order": {"agree": 3, "disagree": 0, "too_close_to_tell": 3}, "mean_difference": -3.78, "mean_absolute_difference_as_percent_of_the_mean_size": 5.5, "mean_absolute_difference_in_changes_between_members_as_percent_of_their_mean_size": 18.3}, "LC-ωPBE-D3(BJ) against ωB97M-V": {"on_each_member's_sign": {"agree": 4, "disagree": 0}, "on_each_pair's_order": {"agree": 3, "disagree": 0, "too_close_to_tell": 3}, "mean_difference": -2.4, "mean_absolute_difference_as_percent_of_the_mean_size": 4.3, "mean_absolute_difference_in_changes_between_members_as_percent_of_their_mean_size": 20.4}, "CCSD(T) against ωB97M-V": {"on_each_member's_sign": {"agree": 4, "disagree": 0}, "on_each_pair's_order": {"agree": 3, "disagree": 0, "too_close_to_tell": 3}, "mean_difference": 1.37, "mean_absolute_difference_as_percent_of_the_mean_size": 2.0, "mean_absolute_difference_in_changes_between_members_as_percent_of_their_mean_size": 1.8}, "ωB97M-V in C-PCM against ωB97M-V": {"on_each_member's_sign": {"agree": 4, "disagree": 0}, "on_each_pair's_order": {"agree": 3, "disagree": 0, "too_close_to_tell": 3}, "mean_difference": 7.05, "mean_absolute_difference_as_percent_of_the_mean_size": 11.2, "mean_absolute_difference_in_changes_between_members_as_percent_of_their_mean_size": 43.7}}}]}